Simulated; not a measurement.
{"formula": "ZnS", "space_group": "F-43m", "property": "relaxed structure and ground state", "method": {"name": "revPBE+D3", "program": "dft", "in_general": "The crystal is relaxed with density functional theory in a plane-wave PAW code, using revPBE+D3, with spin. That is revPBE, a GGA functional, with the D3(BJ) correction for dispersion forces. DFT starts from a learned potential's guess (PET-MAD or PET-OMat) where that lies near the starting structure, and from the starting structure too where the guess goes far. A few collinear magnetic orders are tried wherever a moment survives, and the relaxation keeps the starting symmetry unless such an order lowers it. All this is at 0 K, for perfectly ordered crystals, without zero-point energy, spin–orbit coupling or a Hubbard U."}, "structure": {"cell": {"a": 5.352}, "sites": [["Zn", "4a", 0, 0, 0], ["S", "4c", 0.25, 0.25, 0.25]], "relaxed_in": "revPBE+D3", "starting_structure": "a measured one from the Crystallography Open Database", "before_relaxation": {"space_group": "F-43m", "cell": {"a": 5.409}, "sites": [["Zn", "4a", 0, 0, 0], ["S", "4c", 0.25, 0.25, 0.25]]}}, "values": {"volume_Å3_per_atom": 19.16, "density_g_per_cm3": 4.22, "formation_energy_eV_per_atom": -0.804, "band_gap_eV": 2.36, "least_direct_gap_eV": 2.36, "magnetic_order": "none"}, "measured": ["Measured at an unlisted temperature: a = 5.409 Å (Skinner, American Mineralogist 46, 1399, 1961; COD 9000107). The relaxed volume is 3.1% smaller."], "notes_on_the_results": {"notes": ["Relaxed ZnS: space group F-43m, 2 atoms in the primitive cell, 19.16 Å³ per atom, 4.22 g/cm³", "Neighbours: Zn has 4 S at 2.32 Å [ZnS₄ tetrahedron]. S has 4 Zn at 2.32 Å. The shortest Zn–Zn distance is 3.78 Å.", "Formation energy: −0.804 eV per atom, from hcp Zn (space group P6_3/mmc) and orthorhombic S₈ (space group Fddd).", "Magnetism: no moments survive from a start with parallel spins.", "Band gap (revPBE+D3): 2.36 eV, direct, at Γ."]}, "run_times": {"this_calculation": ["revPBE+D3 single point, 2 runs (2 atoms): 2 s (1,024 k-points) and 4 s (6×6×6 k-mesh, spin-polarised) on 4 vCPUs (Intel Xeon).", "revPBE+D3 relaxation (2 atoms, 6×6×6 k-mesh, 5 steps): 7 s on 4 vCPUs (Intel Xeon).", "revPBE+D3 single point with band energies, 2 runs (2 atoms, 6×6×6 k-mesh): 1 s (bands at 68 k-points) and 2 s (bands at 2 k-points) on 4 vCPUs (Intel Xeon).", "s-dftd3, D3 dispersion energies at several volumes (2 atoms): 1 s on 4 vCPUs (AMD EPYC).", "Together these used 68 vCPU-seconds."]}}